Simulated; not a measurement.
{"defect": "interstitial Hf", "place": "4.9 Å into the monoclinic HfO₂ from interface 2, monoclinic HfO₂(001) over amorphous SiO₂", "stack": "monoclinic HfO₂(001) on amorphous SiO₂", "series": ["interstitial Hf in a stack of monoclinic HfO₂(001) on amorphous SiO₂, by its depth at interface 2, monoclinic HfO₂(001) over amorphous SiO₂"], "model": "The clean cell has 267 atoms and is 11.5 × 11.6 Å in the plane. It repeats 13 Å of monoclinic HfO₂ and 14 Å of amorphous SiO₂, with no vacuum. The periodic stack has 13 Å of monoclinic HfO₂(001), at its own lattice, and 14 Å of amorphous SiO₂, with two abrupt interfaces and no hydrogen. The glass was melted and quenched between the crystal's faces, with springs to keep the crystal whole, on the learned potential NEP89, and then annealed on the learned potential PET-MAD, while a restraint kept the layers from polarising along the normal. This one was chosen from 8 that r²SCAN relaxed, by their energies, gaps, built-in fields and odd coordinations. r²SCAN aged it by keeping whichever of 377 local disturbances lowered it, and relaxed its atoms and its period. It is one model of many possible local structures.", "method": "Plane-wave PAW DFT in our DFT code, with waves that fade out about a cutoff of 510 eV and end at 561, the one k-point (¼, ¼, ¼) and 0.01 eV of Gaussian smearing. The meta-GGA r²SCAN and the screened hybrid HSE06 each relaxed all the atoms, at a fixed lattice. The learned potential PET-MAD, which knows no charge, relaxed 72 starts near this site and proposed 20 forms. Rough neutral single points, and then the relaxed states' orbitals, suggested which charges could be stable with the Fermi level between about -0.3 and 5.9 eV on HSE06's scale below. No charge past ±4 was tried, nor past ±2 in a cell that differs from the clean one only by an O atom or an added H. r²SCAN relaxed the likeliest forms, and some that were built by rule, with the charge +4, +3, +2, +1, 0, −1 or −2. In each charge that it held, it also relaxed any new form among the lowest two that another learned potential found from those forms and 32 or more distortions. That search had two rounds, whose starts and forms are counted together, repeats included. The second had more and other distortions, and handed up to twice as many forms to r²SCAN. HSE06 relaxed the lowest of them and further starts, with the charge +4, +3, +2, +1, 0, −1 or −2. Each charge's lowest state was then solved again, in every functional, with a free spin and a search for lower electronic states. A charge counts only if it stays at the defect. Its periodic images are removed by this study's own solution of Komsa and Pasquarello's model, with a Gaussian charge and a fitted dipole between layers of calculated permittivity, lined up at the far atoms. As a check, HSE06 relaxed each state again in a cell of twice the area, without that search. A layer's band edges are calculated apart, in the same functional on a k-mesh, and lined up by the potential at its inner atoms. They are the bulk material's, and lack a thin layer's confinement, though a monolayer's are those of the lone sheet. A crystal's have r²SCAN's shift from spin–orbit coupling, which nothing else has, and a glass's lie in the tails of its bands. No energy has vibrations or temperature.", "known_errors": "Against 10 measured levels of dangling bonds at Si and SiC under SiO₂, HSE06 was 0.58 eV off on average (28% of the gap). That failed our check, as it did no better between like cases than predicting no change. On Si its +1/0 levels were on average 0.31 eV too low (28%), and its 0/−1 levels 0.13 eV too high (12%). On SiC those of a C adatom over a second-layer C, which may not be the measured centre, were 2.01 eV too high (62%). Against 46 measured levels of main-group defects in bulk crystals, placed in the middle of such stacks' channels, HSE06 gave a value for 43, and was 0.13 eV off on average (7% of the gap). That missed our marks, but beat predicting no change between like cases. Against 24 measured levels of transition metals placed likewise, HSE06 was 0.18 eV off on average (13% of the gap). That passed our check. Against 9 measured levels in insulators, which are less surely assigned, HSE06 gave a value for 7, and was 0.54 eV off on average (8% of the insulator's calculated gap), mostly too low. That missed our marks, but beat predicting no change between like cases. Against 36 measured valence offsets at insulators, HSE06 was 0.73 eV off on average (36% of their size), mostly too low. That missed our marks, but beat predicting no change between like cases. HSE06's isotropic hyperfine couplings were a median of 22% from 9 measured ones. That missed our marks, but beat predicting no change between like cases. This stack's HSE06 barrier for holes from monoclinic HfO₂ into amorphous SiO₂, as a mean over its interfaces, is 0.44 eV (43%) under the median of 2 laboratories' measurements. A 4×4 k-mesh moved r²SCAN's formation energies of seven defects by up to 0.03 eV (about 1%) in a stack on Si that is 12 Å wide, and a Si vacancy's by 0.18 eV (about 5%) in one of 11 Å. The search for forms had one round unless the method says two, and it can miss a lower one, above all in a glass. After one round, a harder search put some charge over 0.1 eV lower in r²SCAN in 18 of 70 random defects, by 0.55 eV on average (19% of those formation energies) and up to 1.3. After two, a third round did so in 8 of 50 others, by 0.47 eV on average (23% of those formation energies) and up to 1.0. A state with fewer than two unpaired electrons had our DFT code's light search for lower electronic states, and its standard one lowered none of 180 such states. In 139 defects, VASP's r²SCAN levels on the same structures differed by 0.02 eV on average (0.8% of the first layer's HSE06 gap).", "notes": ["A cell of twice the area moves HSE06's energy of charge +4 by +0.17 eV, so the values aren't converged to better than that."], "conventions": "Edges, levels and orbitals count from each functional's own valence edge of monoclinic HfO₂, where that layer comes nearest to the defect. A formation energy has the Fermi level there, and exchanges atoms with hcp Hf. A solid element has its r²SCAN structure, a dense k-mesh, and no spin unless it's Cr, Mn, Fe, Co or Ni. A hybrid's energy for a metal is a doubtful zero, as the program often warned there of an unstable state, and its search lowered Co and Ni by 0.1 to 0.3 eV an atom. Atoms keep their numbers in the clean stack. The near atoms' places count from the defect's centre, with z across the layers. Each is at its periodic image nearest that, so a bond may cross the cell's edge. An IAO charge is an atom's charge in our DFT code's intrinsic atomic orbitals. A distortion includes any shift of whole layers against each other, which so small a cell can exaggerate.", "band_edges_eV": {"HSE06": {"monoclinic HfO₂": {"valence": 0.0, "conduction": 5.68}, "amorphous SiO₂": {"valence": -0.6, "conduction": 6.88}}, "HISS": {"monoclinic HfO₂": {"valence": 0.0, "conduction": 6.51}, "amorphous SiO₂": {"valence": -0.66, "conduction": 7.89}}, "TASK": {"monoclinic HfO₂": {"valence": 0.0, "conduction": 5.51}, "amorphous SiO₂": {"valence": -0.53, "conduction": 7.97}}, "r²SCAN": {"monoclinic HfO₂": {"valence": 0.0, "conduction": 4.58}, "amorphous SiO₂": {"valence": -0.49, "conduction": 5.88}}, "G₀W₀ from HSE06, in the bulk crystal, on HSE06's scale, with no like correction to the defect's levels": {"known_error": "G₀W₀'s edges aren't shown to be better than the hybrids'. It has no vertex terms or vibrations, its gap of Si is 1.41 eV, or 26% over the 1.12 measured at room temperature, and a start from r²SCAN made seven crystals' gaps 6 to 15% narrower.", "monoclinic HfO₂": {"valence": -0.84, "conduction": 5.76}}}, "lowest held charges as the Fermi level rises through the gap of monoclinic HfO₂": {"HSE06": ["+4", "+3", "+2", "+1", "0", "−1", "−2"], "HISS": ["+4", "+3", "+2", "+1", "0", "−1", "−2"], "TASK": ["+4", "+3", "+2", "+1", "0", "−1", "−2"], "r²SCAN": ["+4", "+3", "+2", "+1", "0", "−1"]}, "charge_transition_levels": [{"charges": "+4/+3", "eV": {"HSE06": 3.26, "HISS": 3.81, "TASK": 2.97, "r²SCAN": 2.52}, "against monoclinic HfO₂": {"in the gap": ["HSE06", "HISS", "TASK", "r²SCAN"]}, "in_HSE06": {"both_charges_can_be_the_lowest": true, "mass_weighted_distortion_angstrom_root_u": 3.0, "from the edges of monoclinic HfO₂, eV": {"over_valence": 3.26, "under_conduction": 2.42}, "from the edges of amorphous SiO₂, eV": {"over_valence": 3.86, "under_conduction": 3.61}, "at the fixed atoms of charge +4": {"vertical_level_eV": 4.14, "relaxation_energy_eV": 0.87}, "at the fixed atoms of charge +3": {"vertical_level_eV": 2.34, "relaxation_energy_eV": 0.92}, "eV in a cell of twice the area": 3.18}}, {"charges": "+3/+2", "eV": {"HSE06": 3.87, "HISS": 4.56, "TASK": 3.64, "r²SCAN": 3.08}, "against monoclinic HfO₂": {"in the gap": ["HSE06", "HISS", "TASK", "r²SCAN"]}, "in_HSE06": {"both_charges_can_be_the_lowest": true, "mass_weighted_distortion_angstrom_root_u": 3.7, "from the edges of monoclinic HfO₂, eV": {"over_valence": 3.87, "under_conduction": 1.81}, "from the edges of amorphous SiO₂, eV": {"over_valence": 4.47, "under_conduction": 3.0}, "at the fixed atoms of charge +3": {"vertical_level_eV": 4.62, "relaxation_energy_eV": 0.75}, "at the fixed atoms of charge +2": {"vertical_level_eV": 2.98, "relaxation_energy_eV": 0.89}, "eV in a cell of twice the area": 3.83}}, {"charges": "+2/+1", "eV": {"HSE06": 4.21, "HISS": 4.87, "TASK": 3.96, "r²SCAN": 3.42}, "against monoclinic HfO₂": {"in the gap": ["HSE06", "HISS", "TASK", "r²SCAN"]}, "in_HSE06": {"both_charges_can_be_the_lowest": true, "mass_weighted_distortion_angstrom_root_u": 2.9, "from the edges of monoclinic HfO₂, eV": {"over_valence": 4.21, "under_conduction": 1.47}, "from the edges of amorphous SiO₂, eV": {"over_valence": 4.81, "under_conduction": 2.66}, "at the fixed atoms of charge +2": {"vertical_level_eV": 5.01, "relaxation_energy_eV": 0.8}, "at the fixed atoms of charge +1": {"vertical_level_eV": 3.49, "relaxation_energy_eV": 0.72}, "eV in a cell of twice the area": 4.19}}, {"charges": "+1/0", "eV": {"HSE06": 4.65, "HISS": 5.42, "TASK": 4.27, "r²SCAN": 3.82}, "against monoclinic HfO₂": {"in the gap": ["HSE06", "HISS", "TASK", "r²SCAN"]}, "in_HSE06": {"both_charges_can_be_the_lowest": true, "mass_weighted_distortion_angstrom_root_u": 6.4, "note": "The two charges differ in their bonds, so the distortion and any relaxation energy include that rebonding, which may have a barrier.", "from the edges of monoclinic HfO₂, eV": {"over_valence": 4.65, "under_conduction": 1.03}, "from the edges of amorphous SiO₂, eV": {"over_valence": 5.25, "under_conduction": 2.22}, "at the fixed atoms of charge +1": {"vertical_level_eV": 5.53, "relaxation_energy_eV": 0.88}, "at the fixed atoms of charge 0": {"vertical_level_eV": 3.77, "relaxation_energy_eV": 0.88}, "eV in a cell of twice the area": 4.6}}, {"charges": "0/−1", "eV": {"HSE06": 5.2, "HISS": 5.94, "TASK": 5.0, "r²SCAN": 4.4}, "against monoclinic HfO₂": {"in the gap": ["HSE06", "HISS", "TASK", "r²SCAN"]}, "in_HSE06": {"both_charges_can_be_the_lowest": true, "mass_weighted_distortion_angstrom_root_u": 2.9, "from the edges of monoclinic HfO₂, eV": {"over_valence": 5.2, "under_conduction": 0.48}, "from the edges of amorphous SiO₂, eV": {"over_valence": 5.8, "under_conduction": 1.68}, "at the fixed atoms of charge 0": {"vertical_level_eV": 5.88, "relaxation_energy_eV": 0.68}, "at the fixed atoms of charge −1": {"vertical_level_eV": 4.54, "relaxation_energy_eV": 0.66}, "eV in a cell of twice the area": 5.21}}, {"charges": "−1/−2", "eV": {"HSE06": 5.44, "HISS": 6.26, "TASK": 5.19, "r²SCAN": 4.64}, "against monoclinic HfO₂": {"in the gap": ["HSE06", "HISS", "TASK"], "over the conduction edge": ["r²SCAN"]}, "in_HSE06": {"both_charges_can_be_the_lowest": true, "mass_weighted_distortion_angstrom_root_u": 3.1, "from the edges of monoclinic HfO₂, eV": {"over_valence": 5.44, "under_conduction": 0.24}, "from the edges of amorphous SiO₂, eV": {"over_valence": 6.04, "under_conduction": 1.44}, "at the fixed atoms of charge −1": {"vertical_level_eV": 6.09, "relaxation_energy_eV": 0.65}, "at the fixed atoms of charge −2": {"vertical_level_eV": 4.82, "relaxation_energy_eV": 0.62}, "eV in a cell of twice the area": 5.46}}], "U = E(q+1) + E(q−1) − 2E(q), in eV, by q": {"+3": {"HSE06": 0.61, "HISS": 0.74, "TASK": 0.67, "r²SCAN": 0.56}, "+2": {"HSE06": 0.34, "HISS": 0.32, "TASK": 0.32, "r²SCAN": 0.34}, "+1": {"HSE06": 0.44, "HISS": 0.55, "TASK": 0.31, "r²SCAN": 0.4}, "0": {"HSE06": 0.55, "HISS": 0.52, "TASK": 0.73, "r²SCAN": 0.58}, "−1": {"HSE06": 0.24, "HISS": 0.31, "TASK": 0.2, "r²SCAN": 0.25}}, "charge_states": [{"charge": "+4", "formation_energy_eV": {"HSE06": -10.8, "HISS": -13.08, "r²SCAN": -8.07}, "in_HSE06": {"net_spin_moment_mu_B": 0, "atoms": [{"atom": "Hf268", "bonds_angstrom": {"O84": 1.946, "O100": 2.035, "O69": 2.07, "O51": 2.073, "O56": 2.09, "O107": 2.213, "O76": 2.579, "Hf29": 2.727}, "iao_charge": 1.29}, {"atom": "Hf3", "bonds_angstrom": {"O204": 1.917, "O207": 1.958, "O125": 2.119, "O234": 2.161, "O243": 2.277, "O113": 2.448}, "iao_charge": 1.65, "iao_charge_in_the_clean_stack": 1.65}, {"atom": "O107", "bonds_angstrom": {"Hf19": 2.127, "Hf13": 2.16, "Hf9": 2.201, "Hf268": 2.213}, "bond_angles_degrees": [88.0, 90.1, 101.0, 105.9, 112.1, 140.9], "iao_charge": -0.77, "iao_charge_in_the_clean_stack": -0.78}], "new_bonds_angstrom": {"Hf29–Hf268": 2.73, "O51–Hf268": 2.07, "O56–Hf268": 2.09, "O69–Hf268": 2.07, "O76–Hf268": 2.58, "O84–Hf268": 1.95, "O100–Hf268": 2.03, "O107–Hf268": 2.21}, "broken_bonds_angstrom": {"Hf3–O107": 3.35}, "largest_move_of_a_host_atom_angstrom": {"within 5 Å": 0.5, "beyond": 0.22}, "localised_orbitals": [{"eV": 3.8, "spin": "both", "filling": 0.0, "share_on_the_near_atoms": 0.82, "largest_shares": {"Hf268": 0.26, "Hf29": 0.19, "Hf20": 0.04, "O51": 0.04}}, {"eV": 4.46, "spin": "both", "filling": 0.0, "share_on_the_near_atoms": 0.76, "largest_shares": {"Hf268": 0.22, "Hf15": 0.15, "O84": 0.08, "Hf19": 0.04}}, {"eV": 4.9, "spin": "both", "filling": 0.0, "share_on_the_near_atoms": 0.69, "largest_shares": {"Hf268": 0.13, "Hf13": 0.08, "Hf20": 0.08, "Hf15": 0.08}}], "included_correction_for_periodic_images_eV": 0.35, "near_atoms_angstrom": {"Hf268": [0.26, 0.01, 0.03], "O100": [-0.89, -0.74, -1.47], "O84": [-0.15, 1.84, -0.51], "O51": [-0.69, -1.52, 1.05], "O56": [0.04, 0.78, 1.97], "O69": [2.24, 0.12, 0.61], "O107": [1.53, 0.31, -1.75], "O76": [1.49, -2.23, 0.33], "Hf15": [-2.08, 1.14, -1.39], "Hf29": [1.21, -1.18, 2.29], "Hf20": [-0.36, -2.85, -0.72], "O75": [-3.04, 0.03, 0.13], "Hf19": [2.15, 2.16, -0.9], "Hf25": [-0.41, 2.83, 1.44], "Hf13": [2.79, -1.33, -1.13], "Hf9": [0.23, -0.49, -3.33], "O63": [-2.32, 2.5, 0.42], "O125": [3.6, -0.84, -3.01], "O113": [3.45, 2.4, -2.53], "O243": [1.32, 0.75, -4.67], "Hf3": [3.57, 0.79, -4.37], "O234": [3.2, 2.77, -5.14], "O207": [3.82, -0.45, -5.86], "O204": [5.44, 1.21, -4.33]}}, "change of HSE06's formation energy in a cell of twice the area, eV": 0.17, "higher_forms_without_the_electronic_search": {"r²SCAN": [{"eV_higher": 0.09, "net_spin_moment_mu_B": 0, "new_bonds_angstrom": {"Hf15–Hf268": 2.7, "O51–Hf268": 1.97, "O56–Hf268": 2.02, "O62–Hf268": 2.23, "O63–Hf268": 2.41, "O75–Hf268": 2.07, "O84–Hf268": 2.05, "O100–Hf268": 2.17}, "broken_bonds_angstrom": {"Hf36–O62": 3.07}}]}}, {"charge": "+3", "formation_energy_eV": {"HSE06": -7.54, "HISS": -9.26, "r²SCAN": -5.55}, "in_HSE06": {"net_spin_moment_mu_B": 1, "atoms": [{"atom": "Hf268", "bonds_angstrom": {"O84": 2.018, "O100": 2.093, "O51": 2.098, "O69": 2.105, "O56": 2.141, "O107": 2.248, "O76": 2.415, "Hf29": 2.609}, "iao_charge": 1.11}, {"atom": "Hf29", "bonds_angstrom": {"O81": 1.978, "O70": 2.034, "O79": 2.046, "O56": 2.206, "O76": 2.24, "O51": 2.326, "O69": 2.455, "Hf268": 2.609}, "iao_charge": 1.32, "iao_charge_in_the_clean_stack": 1.54}, {"atom": "Hf3", "bonds_angstrom": {"O204": 1.919, "O207": 1.969, "O125": 2.108, "O234": 2.165, "O243": 2.281, "O113": 2.409}, "iao_charge": 1.65, "iao_charge_in_the_clean_stack": 1.65}, {"atom": "O107", "bonds_angstrom": {"Hf19": 2.137, "Hf13": 2.145, "Hf9": 2.165, "Hf268": 2.248}, "bond_angles_degrees": [87.1, 87.5, 101.3, 106.8, 109.9, 142.6], "iao_charge": -0.76, "iao_charge_in_the_clean_stack": -0.78}], "new_bonds_angstrom": {"Hf29–Hf268": 2.61, "O51–Hf268": 2.1, "O56–Hf268": 2.14, "O69–Hf268": 2.1, "O76–Hf268": 2.41, "O84–Hf268": 2.02, "O100–Hf268": 2.09, "O107–Hf268": 2.25}, "broken_bonds_angstrom": {"Hf3–O107": 3.32}, "largest_move_of_a_host_atom_angstrom": {"within 5 Å": 0.44, "beyond": 0.19}, "hirshfeld_spins": {"Hf268": 0.37, "Hf29": 0.28}, "hyperfine_couplings_MHz": [{"atom": "Hf268", "isotope": "Hf-177", "isotropic": -35.2, "principal_values": [-54.2, -42.6, -8.8]}, {"atom": "Hf29", "isotope": "Hf-177", "isotropic": 9.8, "principal_values": [-5.4, 1.1, 33.7]}, {"atom": "O84", "isotope": "O-17", "isotropic": -1.4, "principal_values": [-10.4, 3.0, 3.2]}, {"atom": "Hf20", "isotope": "Hf-177", "isotropic": -5.3, "principal_values": [-7.3, -6.4, -2.3]}], "localised_orbitals": [{"eV": 2.71, "spin": "up", "filling": 1.0, "share_on_the_near_atoms": 0.86, "largest_shares": {"Hf268": 0.31, "Hf29": 0.23}}, {"eV": 4.35, "spin": "down", "filling": 0.0, "share_on_the_near_atoms": 0.8, "largest_shares": {"Hf268": 0.23, "Hf29": 0.14, "Hf20": 0.07, "Hf15": 0.06}}, {"eV": 4.55, "spin": "up", "filling": 0.0, "share_on_the_near_atoms": 0.77, "largest_shares": {"Hf268": 0.22, "Hf15": 0.16, "O84": 0.08, "O75": 0.04}}, {"eV": 4.7, "spin": "down", "filling": 0.0, "share_on_the_near_atoms": 0.76, "largest_shares": {"Hf268": 0.22, "Hf15": 0.13, "O84": 0.06, "Hf13": 0.06}}], "included_correction_for_periodic_images_eV": 0.2, "near_atoms_angstrom": {"Hf268": [0.29, -0.07, 0.05], "O84": [-0.12, 1.83, -0.49], "O100": [-0.91, -0.81, -1.5], "O51": [-0.75, -1.59, 1.06], "O56": [0.05, 0.77, 2.01], "O107": [1.53, 0.3, -1.79], "O69": [2.32, 0.2, 0.54], "O76": [1.47, -2.16, 0.32], "Hf15": [-2.02, 1.11, -1.37], "Hf29": [1.18, -1.11, 2.28], "Hf20": [-0.38, -2.83, -0.73], "O75": [-3.02, 0.02, 0.13], "Hf19": [2.14, 2.13, -0.88], "Hf25": [-0.4, 2.8, 1.43], "Hf13": [2.8, -1.3, -1.13], "Hf9": [0.25, -0.52, -3.33], "O63": [-2.31, 2.48, 0.42], "O81": [-0.11, -1.38, 3.76], "O79": [2.75, -0.15, 3.17], "O70": [2.0, -2.81, 3.03], "O125": [3.63, -0.83, -3.01], "O113": [3.44, 2.38, -2.53], "O243": [1.33, 0.74, -4.68], "Hf3": [3.59, 0.8, -4.35], "O234": [3.21, 2.78, -5.14], "O207": [3.83, -0.44, -5.86], "O204": [5.46, 1.22, -4.35]}}, "change of HSE06's formation energy in a cell of twice the area, eV": 0.09, "higher_forms_without_the_electronic_search": {"r²SCAN": [{"eV_higher": 0.12, "net_spin_moment_mu_B": 1, "new_bonds_angstrom": {"Hf15–Hf268": 2.58, "O51–Hf268": 2.02, "O56–Hf268": 2.07, "O62–Hf268": 2.26, "O63–Hf268": 2.38, "O75–Hf268": 2.09, "O84–Hf268": 2.1, "O100–Hf268": 2.2}, "broken_bonds_angstrom": {"Hf36–O62": 3.02}}]}}, {"charge": "+2", "formation_energy_eV": {"HSE06": -3.67, "HISS": -4.7, "r²SCAN": -2.48}, "in_HSE06": {"net_spin_moment_mu_B": 0, "atoms": [{"atom": "Hf268", "bonds_angstrom": {"O51": 2.095, "O84": 2.107, "O56": 2.143, "O100": 2.176, "O69": 2.211, "O107": 2.266, "O76": 2.465, "Hf29": 2.587}, "iao_charge": 0.93}, {"atom": "Hf3", "bonds_angstrom": {"O204": 1.92, "O207": 1.983, "O125": 2.097, "O234": 2.165, "O243": 2.285, "O113": 2.366}, "iao_charge": 1.64, "iao_charge_in_the_clean_stack": 1.65}, {"atom": "O107", "bonds_angstrom": {"Hf13": 2.137, "Hf9": 2.152, "Hf19": 2.153, "Hf268": 2.266}, "bond_angles_degrees": [86.8, 89.7, 101.5, 106.7, 108.0, 144.3], "iao_charge": -0.76, "iao_charge_in_the_clean_stack": -0.78}], "new_bonds_angstrom": {"Hf29–Hf268": 2.59, "O51–Hf268": 2.1, "O56–Hf268": 2.14, "O69–Hf268": 2.21, "O76–Hf268": 2.47, "O84–Hf268": 2.11, "O100–Hf268": 2.18, "O107–Hf268": 2.27}, "broken_bonds_angstrom": {"Hf3–O107": 3.36}, "largest_move_of_a_host_atom_angstrom": {"within 5 Å": 0.43, "beyond": 0.14}, "localised_orbitals": [{"eV": 3.26, "spin": "both", "filling": 1.0, "share_on_the_near_atoms": 0.87, "largest_shares": {"Hf268": 0.31, "Hf29": 0.14, "Hf15": 0.1, "O84": 0.06}}, {"eV": 4.77, "spin": "both", "filling": 0.0, "share_on_the_near_atoms": 0.78, "largest_shares": {"Hf268": 0.25, "Hf15": 0.15, "Hf29": 0.07, "O84": 0.05}}], "included_correction_for_periodic_images_eV": 0.09, "near_atoms_angstrom": {"Hf268": [0.17, -0.07, 0.05], "O84": [-0.08, 1.95, -0.5], "O100": [-0.98, -0.94, -1.59], "O51": [-0.76, -1.63, 1.1], "O56": [0.02, 0.77, 2.01], "O107": [1.47, 0.28, -1.78], "O69": [2.3, 0.22, 0.52], "Hf15": [-1.93, 1.04, -1.39], "O76": [1.45, -2.16, 0.3], "Hf29": [1.18, -1.07, 2.21], "Hf20": [-0.38, -2.8, -0.74], "O75": [-2.99, -0.01, 0.15], "Hf19": [2.09, 2.11, -0.84], "Hf25": [-0.38, 2.8, 1.43], "Hf13": [2.78, -1.28, -1.12], "Hf9": [0.25, -0.56, -3.34], "O63": [-2.3, 2.47, 0.45], "O125": [3.63, -0.82, -3.0], "O113": [3.42, 2.34, -2.52], "O243": [1.35, 0.72, -4.69], "Hf3": [3.6, 0.81, -4.31], "O234": [3.22, 2.78, -5.13], "O207": [3.83, -0.43, -5.84], "O204": [5.47, 1.22, -4.33]}}, "change of HSE06's formation energy in a cell of twice the area, eV": 0.04, "higher_forms_without_the_electronic_search": {"r²SCAN": [{"eV_higher": 0.29, "net_spin_moment_mu_B": 0, "new_bonds_angstrom": {"Hf15–Hf268": 2.57, "O51–Hf268": 2.1, "O56–Hf268": 2.14, "O62–Hf268": 2.28, "O63–Hf268": 2.44, "O75–Hf268": 2.18, "O84–Hf268": 2.11, "O100–Hf268": 2.19}, "broken_bonds_angstrom": {"Hf36–O62": 3.04}}]}}, {"charge": "+1", "formation_energy_eV": {"HSE06": 0.55, "HISS": 0.17, "r²SCAN": 0.94}, "in_HSE06": {"net_spin_moment_mu_B": 1, "atoms": [{"atom": "Hf268", "bonds_angstrom": {"O51": 2.138, "O84": 2.151, "O100": 2.17, "O69": 2.197, "O56": 2.228, "O107": 2.267, "O76": 2.515, "Hf29": 2.606, "Hf15": 2.716}, "iao_charge": 0.73}, {"atom": "Hf15", "bonds_angstrom": {"O128": 2.117, "O110": 2.136, "O75": 2.156, "O115": 2.184, "O100": 2.198, "O84": 2.249, "O63": 2.303, "Hf268": 2.716}, "iao_charge": 1.28, "iao_charge_in_the_clean_stack": 1.55}, {"atom": "Hf3", "bonds_angstrom": {"O204": 1.919, "O207": 1.993, "O125": 2.09, "O234": 2.175, "O243": 2.297, "O113": 2.339}, "iao_charge": 1.64, "iao_charge_in_the_clean_stack": 1.65}, {"atom": "O107", "bonds_angstrom": {"Hf13": 2.137, "Hf9": 2.14, "Hf19": 2.144, "Hf268": 2.267}, "bond_angles_degrees": [86.1, 86.6, 99.5, 106.6, 108.4, 144.8], "iao_charge": -0.75, "iao_charge_in_the_clean_stack": -0.78}], "new_bonds_angstrom": {"Hf15–Hf268": 2.72, "Hf29–Hf268": 2.61, "O51–Hf268": 2.14, "O56–Hf268": 2.23, "O69–Hf268": 2.2, "O76–Hf268": 2.51, "O84–Hf268": 2.15, "O100–Hf268": 2.17, "O107–Hf268": 2.27}, "broken_bonds_angstrom": {"Hf3–O107": 3.28}, "largest_move_of_a_host_atom_angstrom": {"within 5 Å": 0.37, "beyond": 0.14}, "hirshfeld_spins": {"Hf268": 0.35, "Hf15": 0.29}, "hyperfine_couplings_MHz": [{"atom": "Hf268", "isotope": "Hf-177", "isotropic": 207.9, "principal_values": [193.2, 194.4, 236.1]}, {"atom": "Hf15", "isotope": "Hf-177", "isotropic": 78.8, "principal_values": [62.3, 70.8, 103.4]}, {"atom": "O75", "isotope": "O-17", "isotropic": -15.8, "principal_values": [-23.1, -12.3, -12.0]}, {"atom": "O84", "isotope": "O-17", "isotropic": -1.0, "principal_values": [-10.5, 2.3, 5.1]}], "localised_orbitals": [{"eV": 3.42, "spin": "up", "filling": 1.0, "share_on_the_near_atoms": 0.86, "largest_shares": {"Hf268": 0.29, "Hf15": 0.24, "O84": 0.07, "Hf29": 0.05}}, {"eV": 3.73, "spin": "down", "filling": 1.0, "share_on_the_near_atoms": 0.86, "largest_shares": {"Hf268": 0.3, "Hf29": 0.16, "Hf15": 0.06, "Hf20": 0.06}}, {"eV": 3.75, "spin": "up", "filling": 1.0, "share_on_the_near_atoms": 0.86, "largest_shares": {"Hf268": 0.32, "Hf29": 0.12, "Hf15": 0.07, "O56": 0.05}}, {"eV": 5.3, "spin": "down", "filling": 0.0, "share_on_the_near_atoms": 0.68, "largest_shares": {"Hf268": 0.17, "Hf15": 0.11, "Hf13": 0.06, "Hf19": 0.06}}], "included_correction_for_periodic_images_eV": 0.02, "near_atoms_angstrom": {"Hf268": [0.2, -0.06, 0.0], "O84": [-0.03, 2.0, -0.57], "O100": [-0.97, -0.94, -1.6], "O51": [-0.77, -1.63, 1.07], "O56": [0.1, 0.77, 2.07], "O107": [1.5, 0.31, -1.82], "O69": [2.32, 0.23, 0.53], "Hf15": [-1.92, 1.02, -1.3], "O76": [1.48, -2.2, 0.36], "Hf29": [1.16, -1.07, 2.2], "Hf20": [-0.37, -2.78, -0.73], "Hf25": [-0.38, 2.74, 1.39], "O75": [-3.1, -0.04, 0.16], "Hf19": [2.09, 2.13, -0.85], "Hf13": [2.74, -1.27, -1.11], "Hf9": [0.24, -0.53, -3.33], "O63": [-2.32, 2.47, 0.44], "O128": [-0.85, 1.25, -3.12], "O115": [-3.49, 0.11, -2.51], "O110": [-2.7, 2.8, -2.2], "O125": [3.64, -0.81, -2.98], "O113": [3.43, 2.36, -2.53], "O243": [1.35, 0.73, -4.7], "Hf3": [3.61, 0.83, -4.29], "O234": [3.23, 2.8, -5.13], "O207": [3.84, -0.42, -5.83], "O204": [5.48, 1.23, -4.32]}}, "change of HSE06's formation energy in a cell of twice the area, eV": 0.01, "higher_forms_without_the_electronic_search": {"r²SCAN": [{"eV_higher": 0.34, "net_spin_moment_mu_B": 1, "new_bonds_angstrom": {"Hf15–Hf268": 2.58, "O51–Hf268": 2.14, "O56–Hf268": 2.14, "O62–Hf268": 2.3, "O63–Hf268": 2.5, "O75–Hf268": 2.18, "O84–Hf268": 2.15, "O100–Hf268": 2.27}, "broken_bonds_angstrom": {"Hf36–O62": 2.97}}]}}, {"charge": "0", "formation_energy_eV": {"HSE06": 5.2, "HISS": 5.59, "r²SCAN": 4.76}, "in_HSE06": {"net_spin_moment_mu_B": 0, "atoms": [{"atom": "Hf268", "bonds_angstrom": {"O51": 2.105, "O100": 2.152, "O84": 2.193, "O56": 2.206, "O69": 2.326, "O107": 2.356, "Hf15": 2.641, "Hf29": 2.644}, "iao_charge": 0.57}, {"atom": "Hf3", "bonds_angstrom": {"O204": 1.928, "O207": 2.005, "O125": 2.061, "O234": 2.203, "O243": 2.292, "O113": 2.315}, "iao_charge": 1.63, "iao_charge_in_the_clean_stack": 1.65}, {"atom": "O107", "bonds_angstrom": {"Hf19": 2.104, "Hf9": 2.116, "Hf13": 2.146, "Hf268": 2.356}, "bond_angles_degrees": [85.1, 86.2, 97.3, 104.7, 108.1, 147.2], "iao_charge": -0.74, "iao_charge_in_the_clean_stack": -0.78}], "new_bonds_angstrom": {"Hf15–Hf268": 2.64, "Hf29–Hf268": 2.64, "O51–Hf268": 2.1, "O56–Hf268": 2.21, "O69–Hf268": 2.33, "O84–Hf268": 2.19, "O100–Hf268": 2.15, "O107–Hf268": 2.36}, "broken_bonds_angstrom": {"Hf3–O107": 3.25}, "largest_move_of_a_host_atom_angstrom": {"within 5 Å": 0.42, "beyond": 0.17}, "localised_orbitals": [{"eV": 3.84, "spin": "both", "filling": 1.0, "share_on_the_near_atoms": 0.86, "largest_shares": {"Hf268": 0.3, "Hf15": 0.13, "Hf29": 0.09, "O84": 0.05}}, {"eV": 4.01, "spin": "both", "filling": 1.0, "share_on_the_near_atoms": 0.86, "largest_shares": {"Hf268": 0.29, "Hf20": 0.15, "Hf13": 0.09, "Hf15": 0.06}}, {"eV": 5.64, "spin": "both", "filling": 0.0, "share_on_the_near_atoms": 0.65, "largest_shares": {"Hf268": 0.13, "Hf15": 0.11, "Hf29": 0.11, "Hf25": 0.05}}], "included_correction_for_periodic_images_eV": 0.0, "near_atoms_angstrom": {"Hf268": [0.0, 0.0, 0.0], "O51": [-0.68, -1.66, 1.1], "O100": [-1.04, -0.93, -1.64], "O84": [-0.07, 2.1, -0.62], "O56": [0.06, 0.76, 2.07], "O69": [2.25, 0.22, 0.56], "O107": [1.43, 0.36, -1.84], "Hf15": [-1.97, 1.08, -1.39], "Hf29": [1.2, -1.11, 2.08], "Hf20": [-0.25, -2.73, -0.7], "O75": [-3.02, -0.03, 0.15], "Hf13": [2.56, -1.28, -1.03], "Hf19": [2.04, 2.11, -0.85], "Hf25": [-0.38, 2.75, 1.37], "O76": [1.73, -2.53, 0.5], "Hf9": [0.2, -0.52, -3.32], "O63": [-2.33, 2.47, 0.43], "O125": [3.58, -0.79, -2.95], "O113": [3.42, 2.36, -2.52], "O243": [1.32, 0.74, -4.7], "Hf3": [3.56, 0.82, -4.25], "O234": [3.21, 2.81, -5.12], "O207": [3.81, -0.41, -5.81], "O204": [5.45, 1.23, -4.31]}}, "change of HSE06's formation energy in a cell of twice the area, eV": -0.04, "higher_forms_without_the_electronic_search": {"r²SCAN": [{"eV_higher": 0.46, "net_spin_moment_mu_B": 0, "new_bonds_angstrom": {"Hf15–Hf268": 2.61, "Hf29–Hf268": 2.69, "O51–Hf268": 2.2, "O56–Hf268": 2.13, "O62–Hf268": 2.4, "O63–Hf268": 2.72, "O75–Hf268": 2.22, "O84–Hf268": 2.13, "O100–Hf268": 2.27}, "broken_bonds_angstrom": {"Hf36–O62": 2.92}}]}}, {"charge": "−1", "formation_energy_eV": {"HSE06": 10.4, "HISS": 11.54, "r²SCAN": 9.15}, "in_HSE06": {"net_spin_moment_mu_B": 1, "atoms": [{"atom": "Hf268", "bonds_angstrom": {"O51": 2.158, "O100": 2.176, "O84": 2.195, "O56": 2.236, "O69": 2.254, "O107": 2.317, "Hf29": 2.638, "Hf15": 2.646}, "iao_charge": 0.52}, {"atom": "Hf3", "bonds_angstrom": {"O204": 1.928, "O207": 2.016, "O125": 2.055, "O234": 2.216, "O243": 2.295, "O113": 2.296}, "iao_charge": 1.63, "iao_charge_in_the_clean_stack": 1.65}, {"atom": "O107", "bonds_angstrom": {"Hf19": 2.103, "Hf9": 2.116, "Hf13": 2.157, "Hf268": 2.317}, "bond_angles_degrees": [84.3, 84.3, 97.5, 104.7, 109.2, 146.0], "iao_charge": -0.74, "iao_charge_in_the_clean_stack": -0.78}], "new_bonds_angstrom": {"Hf15–Hf268": 2.65, "Hf29–Hf268": 2.64, "O51–Hf268": 2.16, "O56–Hf268": 2.24, "O69–Hf268": 2.25, "O84–Hf268": 2.2, "O100–Hf268": 2.18, "O107–Hf268": 2.32}, "broken_bonds_angstrom": {"Hf3–O107": 3.22}, "largest_move_of_a_host_atom_angstrom": {"within 5 Å": 0.48, "beyond": 0.17}, "hirshfeld_spins": {"Hf268": 0.23, "Hf15": 0.22, "Hf29": 0.12, "Hf25": 0.08}, "hyperfine_couplings_MHz": [{"atom": "Hf268", "isotope": "Hf-177", "isotropic": 120.6, "principal_values": [92.3, 98.2, 171.2]}, {"atom": "Hf15", "isotope": "Hf-177", "isotropic": 54.7, "principal_values": [43.7, 46.8, 73.5]}, {"atom": "O75", "isotope": "O-17", "isotropic": -22.1, "principal_values": [-32.7, -16.9, -16.7]}, {"atom": "Hf29", "isotope": "Hf-177", "isotropic": -15.5, "principal_values": [-21.7, -16.6, -8.2]}], "localised_orbitals": [{"eV": 4.17, "spin": "up", "filling": 1.0, "share_on_the_near_atoms": 0.88, "largest_shares": {"Hf268": 0.29, "Hf15": 0.11, "Hf20": 0.1, "Hf29": 0.08}}, {"eV": 4.24, "spin": "down", "filling": 1.0, "share_on_the_near_atoms": 0.88, "largest_shares": {"Hf268": 0.26, "Hf13": 0.15, "Hf20": 0.15, "O76": 0.07}}, {"eV": 4.43, "spin": "down", "filling": 1.0, "share_on_the_near_atoms": 0.84, "largest_shares": {"Hf268": 0.29, "Hf15": 0.13, "Hf29": 0.12, "O84": 0.06}}, {"eV": 4.81, "spin": "up", "filling": 1.0, "share_on_the_near_atoms": 0.77, "largest_shares": {"Hf268": 0.18, "Hf29": 0.12, "Hf15": 0.08, "Hf20": 0.07}}, {"eV": 5.87, "spin": "down", "filling": 0.0, "share_on_the_near_atoms": 0.53, "largest_shares": {"Hf268": 0.1, "Hf25": 0.09, "Hf15": 0.08, "Hf29": 0.07}}], "included_correction_for_periodic_images_eV": 0.02, "near_atoms_angstrom": {"Hf268": [0.09, 0.06, 0.0], "O51": [-0.69, -1.63, 1.1], "O100": [-1.02, -0.89, -1.62], "O84": [-0.09, 2.14, -0.67], "O56": [0.14, 0.76, 2.12], "O69": [2.26, 0.21, 0.57], "O107": [1.47, 0.37, -1.84], "Hf15": [-1.97, 1.08, -1.31], "Hf29": [1.2, -1.11, 2.08], "Hf20": [-0.23, -2.7, -0.68], "Hf25": [-0.41, 2.7, 1.34], "Hf13": [2.57, -1.29, -1.03], "Hf19": [2.04, 2.14, -0.85], "O76": [1.75, -2.55, 0.49], "O75": [-3.13, -0.05, 0.14], "Hf9": [0.19, -0.49, -3.29], "O63": [-2.4, 2.53, 0.42], "O125": [3.6, -0.78, -2.95], "O113": [3.43, 2.37, -2.53], "O243": [1.33, 0.76, -4.7], "Hf3": [3.57, 0.83, -4.23], "O234": [3.22, 2.83, -5.12], "O207": [3.82, -0.39, -5.81], "O204": [5.46, 1.24, -4.32]}}, "change of HSE06's formation energy in a cell of twice the area, eV": -0.03, "higher_forms_without_the_electronic_search": {"r²SCAN": [{"eV_higher": 0.42, "net_spin_moment_mu_B": 1, "new_bonds_angstrom": {"Hf15–Hf268": 2.63, "Hf29–Hf268": 2.68, "O51–Hf268": 2.2, "O56–Hf268": 2.14, "O62–Hf268": 2.47, "O75–Hf268": 2.22, "O84–Hf268": 2.15, "O100–Hf268": 2.26}}]}}, {"charge": "−2", "formation_energy_eV": {"HSE06": 15.84, "HISS": 17.79, "r²SCAN": 13.8}, "in_HSE06": {"net_spin_moment_mu_B": 0, "atoms": [{"atom": "Hf268", "bonds_angstrom": {"O100": 2.187, "O51": 2.193, "O84": 2.205, "O56": 2.243, "O69": 2.244, "O107": 2.324, "Hf29": 2.638, "Hf15": 2.652}, "iao_charge": 0.5}, {"atom": "Hf3", "bonds_angstrom": {"O204": 1.927, "O207": 2.028, "O125": 2.05, "O234": 2.227, "O113": 2.275, "O243": 2.294}, "iao_charge": 1.63, "iao_charge_in_the_clean_stack": 1.65}, {"atom": "O107", "bonds_angstrom": {"Hf19": 2.1, "Hf9": 2.109, "Hf13": 2.161, "Hf268": 2.324}, "bond_angles_degrees": [83.3, 84.4, 97.9, 104.9, 110.0, 145.0], "iao_charge": -0.74, "iao_charge_in_the_clean_stack": -0.78}], "new_bonds_angstrom": {"Hf15–Hf268": 2.65, "Hf29–Hf268": 2.64, "O51–Hf268": 2.19, "O56–Hf268": 2.24, "O69–Hf268": 2.24, "O84–Hf268": 2.21, "O100–Hf268": 2.19, "O107–Hf268": 2.32}, "broken_bonds_angstrom": {"Hf3–O107": 3.22}, "largest_move_of_a_host_atom_angstrom": {"within 5 Å": 0.52, "beyond": 0.18}, "localised_orbitals": [{"eV": 4.13, "spin": "both", "filling": 1.0, "share_on_the_near_atoms": 0.82, "largest_shares": {"Hf268": 0.26, "Hf13": 0.09, "Hf20": 0.09, "Hf25": 0.07}}, {"eV": 4.55, "spin": "both", "filling": 1.0, "share_on_the_near_atoms": 0.85, "largest_shares": {"Hf268": 0.29, "Hf15": 0.14, "Hf29": 0.09, "O84": 0.06}}, {"eV": 5.09, "spin": "both", "filling": 1.0, "share_on_the_near_atoms": 0.71, "largest_shares": {"Hf268": 0.15, "Hf29": 0.09, "Hf15": 0.07, "Hf25": 0.07}}], "included_correction_for_periodic_images_eV": 0.07, "near_atoms_angstrom": {"Hf268": [0.1, 0.1, 0.03], "O100": [-1.03, -0.85, -1.58], "O51": [-0.69, -1.63, 1.13], "O84": [-0.12, 2.16, -0.72], "O56": [0.22, 0.74, 2.18], "O69": [2.27, 0.21, 0.58], "O107": [1.47, 0.38, -1.83], "Hf15": [-1.99, 1.1, -1.26], "Hf29": [1.22, -1.12, 2.09], "Hf20": [-0.22, -2.67, -0.65], "Hf25": [-0.46, 2.64, 1.3], "Hf13": [2.57, -1.29, -1.01], "Hf19": [2.02, 2.16, -0.84], "O76": [1.77, -2.57, 0.49], "O75": [-3.19, -0.09, 0.12], "Hf9": [0.18, -0.46, -3.26], "O63": [-2.5, 2.61, 0.37], "O125": [3.61, -0.76, -2.95], "O113": [3.42, 2.39, -2.54], "O243": [1.33, 0.77, -4.69], "Hf3": [3.57, 0.85, -4.21], "O234": [3.22, 2.85, -5.12], "O207": [3.81, -0.37, -5.82], "O204": [5.45, 1.25, -4.33]}}, "change of HSE06's formation energy in a cell of twice the area, eV": -0.01, "higher_forms_without_the_electronic_search": {"r²SCAN": [{"eV_higher": 0.33, "net_spin_moment_mu_B": 0, "new_bonds_angstrom": {"Hf15–Hf268": 2.63, "Hf29–Hf268": 2.69, "O51–Hf268": 2.18, "O56–Hf268": 2.16, "O62–Hf268": 2.48, "O75–Hf268": 2.2, "O84–Hf268": 2.19, "O100–Hf268": 2.26}}, {"eV_higher": 1.21, "net_spin_moment_mu_B": 0, "new_bonds_angstrom": {"Hf26–O84": 2.17, "Hf29–Hf268": 2.67, "O51–Hf268": 2.31, "O56–Hf268": 2.37, "O69–Hf268": 2.22, "O84–Hf268": 1.99, "O100–Hf268": 2.2, "O107–Hf268": 2.27}, "broken_bonds_angstrom": {"Hf3–O107": 3.19, "Hf19–O84": 4.14}}]}}], "to_add_to_HSE06's_formation_energies_eV": {"with Hf from monoclinic HfO₂ that is in equilibrium with the element O": 10.91}, "agreement_of_the_functionals": {"formation_energies_of_one_sign": "7 of 7"}, "run_times": ["r²SCAN relaxation in our DFT code (267 atoms): 128 s on 16 vCPUs (AMD EPYC).", "search of the defect's forms with the learned potential PET-MAD, 2 runs (268 atoms): 354 to 418 s each on 16 vCPUs (AMD EPYC).", "r²SCAN single point with a search for lower states in our DFT code (267 atoms): 174 s on 32 vCPUs (AMD EPYC).", "r²SCAN rough single points on the proposed forms in our DFT code, 4 runs (268 atoms): 165 to 316 s each on 16 vCPUs (AMD EPYC 9755, Intel Xeon 6975P-C).", "r²SCAN relaxation in our DFT code, 26 runs (267 to 268 atoms): 13 to 37 s each on one H100.", "relaxations with a learned potential, and not DFT, 14 runs (268 atoms): 9 to 16 s each on one shared H100.", "r²SCAN single point with a search for lower states in our DFT code, 7 runs (268 atoms): 19 to 45 s each on one H100.", "HSE06 relaxation in our DFT code (267 atoms): 445 s on 32 vCPUs (AMD EPYC).", "HSE06 single point with a search for lower states in our DFT code (267 atoms): 61 s on one H200.", "HSE06 relaxation in our DFT code, 15 runs (268 to 535 atoms): 24 to 176 s each on one H100.", "HSE06 single point with a search for lower states in our DFT code, 19 runs (268 atoms): 61 to 172 s each on one H100.", "HISS single point with a search for lower states in our DFT code, 7 runs (268 atoms): 81 to 358 s each on one H100.", "HISS single point with a search for lower states in our DFT code (267 atoms): 89 s on one H200.", "TASK single point with a search for lower states in our DFT code, 7 runs (268 atoms): 19 to 75 s each on one H100.", "TASK single point with a search for lower states in our DFT code (267 atoms): 20 s on one H200."]}